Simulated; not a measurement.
{"formula": "CuInGa3", "space_group": "P2_1/m", "property": "plasma frequency and Fermi velocity", "method": {"name": "r²SCAN", "program": "The DFT code and BoltzTraP2 26.3.1", "known_error": "In our tests on 28 metals, its plasma frequencies missed the measured ones by 13% in the median and were mostly too high, most of all in the magnets Fe and FeSn, at 1.7 and 2.6 times the measured."}, "notes": ["BoltzTraP2 interpolated the bands from 6560 irreducible k-points. The sums over the Fermi surface are at 300 K, without spin–orbit coupling. The plasma frequency is Drude's, unscreened. All electrons are taken to have one mean free path λ, which isn't calculated. Correlations that make electrons heavier are left out."], "values": {"plasma_frequency_eV": 7.04, "rms_fermi_velocity_1e5_m_per_s": 10.4, "resistivity_times_mean_free_path_1e-16_ohm_m2": 11.0, "lowest_plasma_frequency_eV": 5.82, "highest_plasma_frequency_eV": 7.86, "resistivity_times_mean_free_path_along_best_axis_1e-16_ohm_m2": 9.16, "resistivity_times_mean_free_path_along_worst_axis_1e-16_ohm_m2": 14.5}, "structure": {"cell": {"a": 6.348, "b": 3.924, "c": 7.651, "beta": 111.09}, "sites": [["Cu", "2e", 0.0046, 0.25, 0.2497], ["In", "2e", 0.3381, 0.25, 0.8479], ["Ga", "2e", 0.4206, 0.25, 0.3387], ["Ga", "2e", 0.8327, 0.25, 0.8989], ["Ga", "2e", 0.8562, 0.25, 0.5203]], "relaxed_in": "r²SCAN", "starting_structure": "a calculated one from the Alexandria database"}, "ground_state": {"method": "r²SCAN", "program": "dft", "energy_above_hull_meV_per_atom": 80, "magnetic_order": "none"}, "notes_on_the_results": {"notes": ["The plasma frequency is 7.86 eV along b, 7.29 at 2° from a and 5.82 at 2° from the normal to the ab plane, with a root mean square of 7.04. On their own k-mesh, these sums have 0.31 states per eV and atom at the Fermi level.", "The resistivity times λ is 9.16 × 10⁻¹⁶ Ω m² along b, 10.5 at 7° from a and 14.5 at 7° from the normal to the ab plane, with a harmonic mean of 11.0."]}, "run_times": {"this_property": ["r²SCAN single point with band energies, 14 runs (10 atoms, 240 k-points): from 10 s (bands at 121 k-points) to 34 s (bands at 1,312 k-points) on 16 vCPUs (AMD EPYC), summing to 5.3 min.", "BoltzTraP2, band interpolation and Boltzmann transport, 4 runs (10 atoms, 9 bands): from 17 s (121 irreducible k-points) to 34 s (2,350 irreducible k-points) on 4 vCPUs (Intel Xeon), summing to 91 s.", "BoltzTraP2, band interpolation and Boltzmann transport (10 atoms, 9 bands, 6,560 irreducible k-points): 1.9 min on 32 vCPUs (Intel Xeon).", "Together these used 2.5 vCPU-hours."]}}